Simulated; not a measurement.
{"formula": "EuFeO3", "space_group": "Pnma", "property": "band gap and magnetic moments under pressure", "method": {"name": "r²SCAN+U (U = 2.5 eV on Fe), from cells of slightly less and more volume with the shape and atoms relaxed, at 0 K", "program": "dft", "known_error": "In our tests of r²SCAN on nine mostly stiff crystals without moments, the gap's dE/d ln V was on average 1.0 eV from the measured one and its dE/dP 7 meV per GPa, though a soft crystal's error per GPa can be many times that, and those tests say nothing of a magnet's slopes."}, "notes": ["The remaining notes are on the crystal's structure and ground state.", "r²SCAN puts Eu's filled 4f levels too high, which narrows the gap of a compound of divalent Eu or closes it, and its volume can be 5% too small. It also binds trivalent Eu too weakly, by about 0.6 eV for each Eu atom beyond its usual error, in our test against measurement.", "Beside the open 4f shell of trivalent Ce, Eu or Yb, the gap in r²SCAN+U usually opens at the 4f levels, and was 4 to 8 times too narrow in our tests on five oxides.", "r²SCAN+U can choose the wrong magnetic order, or give one to a crystal that really has none."], "caution": "Some of these results are doubtful; see the notes after them.", "structure": {"cell": {"a": 5.565, "b": 7.716, "c": 5.412}, "sites": [["Eu", "4c", 0.0502, 0.25, 0.493], ["Fe", "4a", 0, 0, 0], ["O", "4c", 0.472, 0.25, 0.5895], ["O", "8d", 0.1944, 0.5448, 0.6938]], "relaxed_in": "r²SCAN+U (U = 2.5 eV on Fe)", "starting_structure": "a measured one from the Crystallography Open Database"}, "values": {"gap_slope_with_pressure_meV_per_GPa": -4.2, "gap_slope_with_log_volume_eV": 0.78, "least_direct_gap_slope_with_log_volume_eV": 0.8, "log_moment_slope_with_log_volume": 0.11, "hydrostatic_bulk_modulus_GPa": 183}, "ground_state": {"method": "r²SCAN+U", "program": "dft", "energy_above_hull_meV_per_atom": 0, "band_gap_eV": 0.16, "magnetic_order": "ferrimagnetic"}, "notes_on_the_results": {"notes": ["With 1% less and more volume (steps of 0.01 in ln V), and the shape and atoms relaxed, in the same magnetic order, the pressure changes by +1.87 and −1.79 GPa, which is a bulk modulus of 183 GPa. Each 1% of volume changes a by 0.37%, b by 0.29% and c by 0.34%.", "The r²SCAN+U gap changes by −8 meV when squeezed and by +7 meV when stretched, so dE/d ln V is 0.78 eV and dE/dP is −4.2 meV per GPa.", "The least direct gap changes by −8 meV when squeezed and by +8 meV when stretched, so its dE/d ln V is 0.80 eV and its dE/dP is −4.4 meV per GPa.", "The integral of the spin density's size, which is 2.13 μB per atom, changes by −0.11% when squeezed and by +0.11% when stretched, so d ln m/d ln V is 0.11. The net moment doesn't change.", "A slope of under 1 eV in the volume is within the method's error, so even its sign is unsure.", "The remaining notes are on the crystal's structure and ground state.", "Its Eu has a moment of about 6 μB, which marks it as trivalent, or nearly so. The real trivalent ion has no moment in its ground state, since its orbital moment, which is left out here, cancels its spin. r²SCAN+U also puts its one empty majority-spin 4f level at or just above the Fermi level, which closes any real gap or makes it far too narrow."]}, "run_times": {"this_property": ["r²SCAN+U relaxation in a fixed cell, 7 runs (20 atoms, 180 k-points, spin-polarised): from 36 s (1 step) to 75 s (4 steps) on 16 vCPUs (AMD EPYC), summing to 6.1 min.", "r²SCAN+U single point with band energies, 2 runs (20 atoms, 180 k-points, spin-polarised): 44 s (bands at 167 k-points) and 51 s (bands at 184 k-points) on 16 vCPUs (AMD EPYC).", "Together these used 2.0 vCPU-hours."]}}